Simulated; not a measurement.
{"material": "amorphous SiO₂/largely crystalline HfO₂ with an oxide layer of 50% Gd and 50% La", "family": "dipole layers between amorphous silica and largely crystalline hafnia", "design": {"dopant": "La", "codopant": "Gd", "share": 50}, "added_cations_1e14_per_cm2": {"Gd": 3.63, "La": 3.63}, "method": "Learned potentials made this structure. NEP89 quenched the two films, and PET-MAD relaxed them, and then, with every mass set to 25 u, melted the middle of the stack at 5000 K, held it at 3200 K for 4.5 ps, cooled it to 1400 K in 9 ps and then to 100 K, and relaxed it. r²SCAN in VASP at 420 eV (PAW, Γ point, dipole correction) then relaxed it for up to 12 steps, towards 0.12 eV/Å. Atoms tagged 0 stayed where the potentials put them, and those tagged 2 moved as one body. A threshold shift is the vacuum step of a blank, which is the same stack with a layer of HfO₂, less this stack's. The learned potential is poor for open 4f shells, so it melted Y in place of Gd, and only the DFT relaxation tells the two apart. There Gd is trivalent, with its 4f electrons held in the core, so their levels are left out of the gap. Our DFT code has no PAW file of Eu, Gd or Yb with 4f in the core, so VASP calculated these cells. The undoped ones are our DFT code's.", "check_against_measurements": "This method missed its check: for six elements, differences between mean shifts were 0.32 V off, where 0.25 was allowed and predicting no change gives 0.44. That supports a large change's direction, and not its size. The other quantities are unchecked. Measured with Gd alone, in other stacks: about −0.35 V from a cap of unknown dose, though +0.11 V without the gate's silicon overlayer (Caraveo-Frescas et al., Applied Physics Letters, 2012).", "limits": "There is no silicon channel, gate metal or fixed charge, and the layer was put at the interface by hand. The potentials have no explicit long-range electrostatics. PET-MAD's energies favour large dipoles more than r²SCAN's do, so it probably exaggerates differences between layers. The slab's free faces can set its gap. The melt's height is fixed by an assumed volume for each oxide, which the added thickness mostly repeats.", "note": "This is one small glass. Its step scatters from glass to glass by 0.6 to 1.2 V, depending on the layer, so only the mean of many is a prediction. A state's shares are of its weight inside VASP's PAW spheres, and another division would give other shares.", "zero_of_the_shifts": "The blank only adds HfO₂ to HfO₂, which should shift nothing, yet its vacuum step lies 0.26 ± 0.05 V from that of the stack with no layer, for an unknown cause. So the zero of these shifts is unsure by about that much, and those from the blank were mostly more negative than the measured ones.", "threshold_shift_of_all_cells_V": {"mean": -0.617, "standard_error": 0.077, "cells": 128, "mean_from_the_stack_with_no_layer": -0.352}, "r2SCAN": {"vacuum_step_hafnia_less_silica_eV": -1.52, "slab_gap_eV": 4.125, "highest_filled_state_shares": {"Si": 0.01, "O": 0.99, "Hf": 0.0, "Gd": 0.0, "La": 0.0}, "lowest_empty_state_shares": {"Si": 0.0, "O": 0.15, "Hf": 0.82, "Gd": 0.0, "La": 0.02}, "threshold_shift_V": 0.253, "largest_force_left_eV_per_angstrom": 0.279, "dopants": {"Gd": {"effective_coordination_number": 4.96, "oxygen_bond_angstrom": 2.262, "share_of_its_oxygens_on_Si": 0.44, "share_of_its_oxygens_on_Hf": 0.44}, "La": {"effective_coordination_number": 5.15, "oxygen_bond_angstrom": 2.418, "share_of_its_oxygens_on_Si": 0.53, "share_of_its_oxygens_on_Hf": 0.42}}, "Si_O_Si_bridges": 43, "oxygens_on_one_Si": 11, "O_O_bonds": 0}, "structure_from_the_learned_potentials": {"cell_angstrom": [10.5, 10.5, 29.0], "elements": "Si O Si O O O O O O Si O O Si O O O Si O O O Si O O O Si O O O O O Si O Si Si Si Si Si Si O O O O O Si Si O O O Si O O Si O Si Si O O Si O Si O O O O Si O O O O O Si O O O O Hf O O O O Hf O O Hf O Hf Hf O O O O O Hf O Hf O Hf O Hf Hf Hf O Hf O Hf O Hf O Hf O O Hf O O Hf O Hf O O O O O O Hf Hf Hf Hf O O O O Hf O O O O O O O O O Hf O O O O Gd La Gd O O Gd Gd O La La O O O O La O O O", "tags": "11010110011110111000000011111010111100011100100100101001100110111001000112222112122212121111211211121212221122211211221112111221122222221111221211111111111111111111", "positions_angstrom": [[7.694, 5.527, 13.199], [9.239, 6.028, 13.018], [9.562, 9.841, 6.288], [2.614, 2.578, 14.117], [8.583, 8.67, 5.68], [6.673, 6.761, 12.81], [3.766, 0.37, 12.851], [3.155, 3.699, 7.843], [9.185, 4.072, 5.583], [1.263, 9.316, 13.644], [3.271, 10.113, 10.121], [10.398, 1.07, 10.73], [7.966, 8.154, 9.48], [2.905, 9.26, 7.575], [4.205, 7.716, 9.391], [6.1, 3.166, 9.987], [3.052, 8.8, 9.146], [1.441, 1.63, 7.278], [7.373, 2.01, 5.762], [2.531, 6.176, 7.293], [7.741, 3.559, 6.214], [5.068, 5.57, 7.572], [2.299, 7.861, 5.352], [6.284, 1.317, 8.034], [2.779, 0.181, 11.55], [1.103, 3.141, 9.548], [8.75, 9.585, 9.772], [6.141, 5.665, 10.493], [8.394, 0.18, 12.137], [8.574, 0.166, 7.305], [8.929, 0.095, 13.649], [7.752, 3.458, 7.87], [5.944, 7.031, 11.344], [7.06, 2.429, 8.945], [6.112, 4.211, 11.214], [8.901, 0.457, 10.598], [7.122, 0.737, 6.778], [2.515, 6.272, 5.675], [0.587, 4.054, 7.298], [4.876, 3.956, 12.176], [1.752, 7.891, 14.106], [3.339, 5.391, 9.704], [2.121, 0.061, 5.374], [1.067, 1.28, 5.71], [3.179, 6.792, 10.583], [4.037, 5.784, 5.198], [10.129, 0.573, 5.375], [1.931, 7.816, 9.947], [3.575, 5.255, 8.127], [0.416, 9.106, 6.799], [7.467, 4.253, 12.184], [7.108, 8.424, 6.379], [7.498, 5.296, 14.809], [5.492, 5.781, 6.012], [1.964, 9.177, 6.249], [6.723, 8.206, 10.564], [4.034, 5.492, 15.066], [1.657, 3.068, 8.015], [7.347, 8.009, 7.938], [0.873, 2.351, 10.961], [8.999, 6.973, 9.821], [6.373, 9.893, 6.219], [4.362, 7.113, 11.761], [0.464, 3.454, 12.079], [3.186, 1.041, 14.268], [0.985, 2.749, 5.0], [1.237, 5.369, 5.127], [8.117, 1.666, 9.887], [6.233, 7.219, 5.746], [6.572, 4.59, 5.686], [0.334, 4.105, 5.698], [10.099, 9.367, 13.869], [0.617, 6.775, 20.284], [2.338, 8.183, 22.179], [0.575, 3.25, 23.994], [4.087, 7.069, 22.466], [5.833, 5.663, 21.98], [2.426, 3.96, 18.249], [4.13, 1.569, 20.326], [7.591, 0.443, 23.931], [5.858, 0.136, 19.854], [4.083, 3.254, 23.992], [0.582, 0.441, 23.937], [4.081, 1.818, 22.468], [0.51, 2.294, 16.524], [0.587, 7.067, 22.472], [9.361, 5.354, 19.841], [7.579, 3.252, 23.99], [7.552, 4.234, 20.12], [2.154, 6.026, 11.745], [5.863, 9.285, 18.213], [2.448, 1.476, 18.384], [9.33, 4.402, 23.567], [0.534, 1.564, 20.193], [5.85, 5.379, 19.89], [2.326, 0.406, 21.982], [9.303, 0.129, 19.86], [0.811, 5.262, 15.145], [7.582, 2.8, 18.697], [2.329, 4.401, 23.567], [2.336, 0.122, 19.859], [5.831, 2.934, 22.172], [0.592, 8.037, 18.609], [4.08, 5.693, 23.934], [0.577, 1.816, 22.465], [4.093, 8.502, 23.994], [7.632, 7.984, 18.544], [5.825, 6.699, 18.387], [5.832, 4.403, 23.561], [7.587, 8.502, 23.992], [5.838, 8.186, 22.171], [4.08, 8.07, 18.596], [9.291, 3.893, 18.31], [9.33, 5.662, 21.987], [2.353, 5.382, 19.825], [9.348, 6.69, 18.317], [9.34, 9.654, 23.563], [9.341, 8.184, 22.179], [0.622, 4.286, 20.005], [9.114, 1.348, 18.225], [7.384, 7.678, 16.478], [0.592, 8.499, 24.0], [4.057, 6.786, 20.278], [4.1, 2.76, 18.683], [0.678, 2.816, 18.492], [7.582, 1.818, 22.461], [5.84, 9.651, 23.562], [7.595, 6.771, 20.275], [4.132, 9.541, 20.074], [5.834, 0.41, 21.98], [7.578, 5.695, 23.939], [7.587, 7.069, 22.467], [4.084, 0.443, 23.936], [2.328, 2.93, 22.182], [9.336, 0.409, 21.976], [2.323, 5.658, 21.984], [2.356, 6.69, 18.241], [7.579, 9.503, 20.045], [4.14, 4.234, 20.075], [4.299, 0.797, 15.385], [0.581, 5.691, 23.944], [2.338, 9.652, 23.568], [7.58, 1.561, 20.32], [9.329, 2.936, 22.174], [2.301, 1.703, 11.32], [7.89, 10.192, 14.821], [0.497, 3.178, 14.508], [5.83, 9.703, 15.879], [5.836, 5.965, 16.219], [1.587, 9.714, 12.114], [2.348, 9.204, 18.347], [2.394, 6.782, 15.86], [3.272, 4.696, 13.193], [0.549, 9.533, 20.061], [9.524, 6.86, 15.304], [0.003, 5.796, 10.973], [4.34, 7.856, 16.5], [0.541, 8.109, 16.555], [5.848, 1.517, 18.32], [5.885, 4.049, 18.079], [10.212, 0.161, 16.335], [9.328, 9.253, 18.227], [9.705, 1.399, 14.208], [1.825, 0.069, 14.607]]}, "structure_after_r2SCAN": {"cell_angstrom": [10.5, 10.5, 29.0], "elements": "Si O Si O O O O O O Si O O Si O O O Si O O O Si O O O Si O O O O O Si O Si Si Si Si Si Si O O O O O Si Si O O O Si O O Si O Si Si O O Si O Si O O O O Si O O O O O Si O O O O Hf O O O O Hf O O Hf O Hf Hf O O O O O Hf O Hf O Hf O Hf Hf Hf O Hf O Hf O Hf O Hf O O Hf O O Hf O Hf O O O O O O Hf Hf Hf Hf O O O O Hf O O O O O O O O O Hf O O O O Gd La Gd O O Gd Gd O La La O O O O La O O O", "tags": "11010110011110111000000011111010111100011100100100101001100110111001000112222112122212121111211211121212221122211211221112111221122222221111221211111111111111111111", "positions_angstrom": [[7.806, 5.455, 13.059], [9.324, 5.998, 12.834], [9.562, 9.841, 6.288], [2.562, 2.582, 13.999], [8.583, 8.67, 5.68], [6.724, 6.67, 12.757], [3.83, 0.438, 12.791], [3.155, 3.699, 7.843], [9.185, 4.072, 5.583], [1.298, 9.348, 13.468], [3.429, 10.144, 10.064], [10.423, 1.052, 10.7], [7.984, 8.156, 9.456], [2.905, 9.26, 7.575], [4.26, 7.709, 9.365], [6.067, 3.126, 9.945], [3.129, 8.821, 9.127], [1.441, 1.63, 7.278], [7.373, 2.01, 5.762], [2.531, 6.176, 7.293], [7.741, 3.559, 6.214], [5.068, 5.57, 7.572], [2.299, 7.861, 5.352], [6.284, 1.317, 8.034], [2.889, 0.239, 11.459], [1.062, 3.167, 9.521], [8.757, 9.596, 9.704], [6.12, 5.626, 10.455], [8.343, 0.178, 12.03], [8.574, 0.166, 7.305], [8.93, 0.1, 13.514], [7.752, 3.458, 7.87], [5.966, 6.993, 11.312], [7.064, 2.424, 8.927], [6.154, 4.165, 11.164], [8.915, 0.466, 10.526], [7.122, 0.737, 6.778], [2.515, 6.272, 5.675], [0.587, 4.054, 7.298], [5.004, 3.862, 12.21], [1.788, 7.914, 13.878], [3.341, 5.402, 9.702], [2.121, 0.061, 5.374], [1.067, 1.28, 5.71], [3.2, 6.823, 10.566], [4.037, 5.784, 5.198], [10.129, 0.573, 5.375], [1.99, 7.876, 9.93], [3.575, 5.255, 8.127], [0.416, 9.106, 6.799], [7.577, 4.203, 12.026], [7.108, 8.424, 6.379], [7.655, 5.169, 14.658], [5.492, 5.781, 6.012], [1.964, 9.177, 6.249], [6.766, 8.172, 10.563], [4.072, 5.421, 14.855], [1.657, 3.068, 8.015], [7.347, 8.009, 7.938], [0.896, 2.332, 10.91], [9.032, 6.983, 9.759], [6.373, 9.893, 6.219], [4.39, 7.104, 11.745], [0.507, 3.44, 12.018], [3.185, 1.081, 14.2], [0.985, 2.749, 5.0], [1.237, 5.369, 5.127], [8.171, 1.709, 9.838], [6.233, 7.219, 5.746], [6.572, 4.59, 5.686], [0.334, 4.105, 5.698], [10.136, 9.405, 13.667], [0.671, 6.765, 19.992], [2.403, 8.15, 21.85], [0.64, 3.217, 23.665], [4.152, 7.036, 22.136], [5.898, 5.63, 21.651], [2.495, 3.967, 17.96], [4.199, 1.555, 20.012], [7.656, 0.41, 23.602], [5.914, 0.132, 19.546], [4.148, 3.221, 23.663], [0.646, 0.408, 23.607], [4.146, 1.786, 22.138], [0.547, 2.261, 16.334], [0.652, 7.034, 22.143], [9.418, 5.328, 19.53], [7.644, 3.219, 23.661], [7.605, 4.215, 19.799], [2.143, 6.049, 11.682], [5.926, 9.278, 17.935], [2.512, 1.482, 18.109], [9.394, 4.369, 23.238], [0.574, 1.558, 19.886], [5.913, 5.347, 19.583], [2.39, 0.373, 21.653], [9.332, 0.112, 19.561], [0.762, 5.324, 15.095], [7.642, 2.772, 18.393], [2.394, 4.368, 23.238], [2.404, 0.106, 19.551], [5.896, 2.901, 21.843], [0.65, 8.034, 18.354], [4.144, 5.66, 23.604], [0.642, 1.783, 22.136], [4.158, 8.469, 23.665], [7.679, 7.972, 18.27], [5.878, 6.703, 18.132], [5.897, 4.37, 23.232], [7.652, 8.469, 23.662], [5.902, 8.153, 21.841], [4.145, 8.059, 18.322], [9.374, 3.848, 18.055], [9.395, 5.629, 21.657], [2.43, 5.372, 19.525], [9.411, 6.669, 18.013], [9.405, 9.622, 23.234], [9.406, 8.151, 21.849], [0.698, 4.3, 19.721], [9.067, 1.293, 17.922], [7.435, 7.659, 16.232], [0.657, 8.466, 23.67], [4.116, 6.765, 19.985], [4.162, 2.739, 18.36], [0.781, 2.834, 18.246], [7.647, 1.785, 22.132], [5.905, 9.618, 23.233], [7.671, 6.742, 19.969], [4.198, 9.535, 19.771], [5.899, 0.376, 21.651], [7.643, 5.662, 23.61], [7.652, 7.036, 22.137], [4.149, 0.41, 23.606], [2.393, 2.897, 21.853], [9.4, 0.376, 21.646], [2.388, 5.625, 21.655], [2.413, 6.698, 17.98], [7.62, 9.488, 19.76], [4.213, 4.212, 19.751], [4.289, 0.903, 15.339], [0.646, 5.658, 23.615], [2.403, 9.619, 23.238], [7.635, 1.548, 20.022], [9.394, 2.904, 21.844], [2.367, 1.743, 11.184], [7.938, 10.155, 14.705], [0.417, 3.269, 14.394], [5.81, 9.699, 15.616], [5.902, 5.857, 15.986], [1.659, 9.801, 11.968], [2.412, 9.193, 18.076], [2.454, 6.789, 15.617], [3.255, 4.596, 13.012], [0.609, 9.548, 19.751], [9.542, 6.918, 15.139], [0.067, 5.75, 10.788], [4.407, 7.846, 16.252], [0.598, 8.17, 16.32], [5.909, 1.525, 18.033], [5.945, 4.059, 17.752], [10.275, 0.128, 16.133], [9.377, 9.214, 17.988], [9.684, 1.421, 14.046], [1.855, 0.06, 14.484]]}, "run_times": ["melt and quench of 2 cells with the learned potential PET-MAD, 64 runs (164 atoms): 2,233 to 5,214 s each on 4 vCPUs (AMD EPYC, Intel Xeon).", "r²SCAN relaxation in VASP, 128 runs (164 atoms): 1,324 to 6,794 s each on 16 vCPUs (AMD EPYC, Intel Xeon).", "HSE06 single point in VASP, 4 runs (164 atoms): 1,535 to 2,508 s each on 16 vCPUs (AMD EPYC)."]}